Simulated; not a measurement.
{"formula": "K2HgZnF6", "space_group": "Fm-3m", "property": "effective masses", "method": {"name": "r²SCAN without spin–orbit coupling or phonons, as the bare bands' conductivity masses, averaged over each edge's carriers at 300 K", "program": "The DFT code and BoltzTraP2 26.3.1", "known_error": "In our tests against HSE06 with spin–orbit coupling, r²SCAN's mean masses were 8% off for the electrons of 12 semiconductors and 13% off for the holes of nine, which were mostly too light."}, "notes": ["The distance to the next band is the least at one k-point, among the states within 0.1 eV of the edge.", "Spin–orbit coupling on its heavy atoms can change the masses markedly.", "The remaining notes are on the crystal's structure and ground state.", "The gap of a halide in r²SCAN is typically 25 to 35% too narrow, by our tests."], "structure": {"cell": {"a": 8.548}, "sites": [["K", "8c", 0.25, 0.25, 0.25], ["Hg", "4a", 0, 0, 0], ["Zn", "4b", 0.5, 0.5, 0.5], ["F", "24e", 0.2654, 0, 0]], "relaxed_in": "r²SCAN", "starting_structure": "a calculated one from the Alexandria database"}, "values": {"electron_mass_mₑ": 0.49, "electron_density_of_states_mass_mₑ": 0.48, "effective_density_of_conduction_states_at_300_K_per_cm3": 8.3e+18, "conduction_bottom_at": "Γ", "distance_to_the_next_conduction_band_eV": "over 5", "hole_mass_mₑ": 1.1, "hole_density_of_states_mass_mₑ": 7.1, "effective_density_of_valence_states_at_300_K_per_cm3": 4.8e+20, "valence_top_at": "Γ", "distance_to_the_next_valence_band_eV": 0.0}, "ground_state": {"method": "r²SCAN", "program": "dft", "energy_above_hull_meV_per_atom": 25, "magnetic_order": "none"}, "notes_on_the_results": {"notes": ["Electrons, whose edge lies at Γ: 0.49 mₑ in all directions. Their density-of-states mass, with all bands and valleys, is 0.48 mₑ. At the edge's own wavevector, the next band lies 5.80 eV higher. Among the states within 0.1 eV of the edge, that vertical distance falls to about 5.38 eV.", "Two bands meet at the valence top, to within 5 meV."]}, "run_times": {"this_property": ["r²SCAN single point with band energies, 4 runs (10 atoms, 4×4×4 k-mesh): from 5 s (bands at 1 k-point) to 21 s (bands at 104 k-points) on 4 vCPUs (Intel Xeon), summing to 42 s.", "r²SCAN single point with band energies, 3 runs (10 atoms, 4×4×4 k-mesh): from 6 s (bands at 320 k-points) to 10 s (bands at 205 k-points) on 16 vCPUs, summing to 24 s.", "BoltzTraP2, band interpolation and Boltzmann transport (10 atoms, 3 bands, 332 irreducible k-points): 9 s on 4 vCPUs (AMD EPYC).", "Together these used 9.8 vCPU-minutes."]}}